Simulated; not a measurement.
{"formula": "Zn2SnSiN4", "space_group": "Pmn2_1", "property": "point defect", "of": {"defect": "Li on Zn's site"}, "method": {"name": "DD-RSH-CAM supercell at one k-point, with the atoms held where r²SCAN left them after a search in PBEsol, and corrected for its size", "program": "VASP 6.6.1, with our DFT code for the band gap and the permittivities, and pydefect 0.10.1 for the correction", "known_error": "Four deep acceptors' levels were 0.4 to 1.2 eV deeper than measured."}, "notes": ["Charges from +1 to −1 were calculated, in a supercell of 64 atoms whose images lie 10.0 Å apart. There, at one mean-value k-point, away from Γ, VASP relaxed nine defect structures with PBEsol, and then, with r²SCAN, the best at each charge that the defect held. A relaxation stops, often at its first step in the second functional, once it is predicted to gain under 4 meV more in the first or 8 meV in the second, and that gain is counted. One that runs out of steps may have up to 50 meV left. The size correction (after Kumagai and Oba) uses a static permittivity of 9.6 to 11.1 by axis.", "VASP then ran DD-RSH-CAM on three of the defect's structures and on the perfect cell, with the atoms held. Those are the states that were stable in r²SCAN or might become so, and the hybrid hasn't tested any other charge. The valence-band top is the perfect cell's highest level, moved by r²SCAN's step from its k-point to the true top, and the gap of 3.0 eV is DD-RSH-CAM's by our DFT code. These values leave out spin–orbit coupling, which hardly changes the ground state's gap. DD-RSH-CAM's share of exact exchange falls from 100% at short range to 18% at long range, which is the inverse of the crystal's electronic permittivity, and is half way between at 0.3 Å.", "Only the nearest neighbours are listed, so longer bonds may be left out.", "The remaining notes are on the crystal's structure and ground state.", "The gap in r²SCAN is typically 20 to 30% too narrow, by our tests."], "values": {"host_band_gap_eV": 3.01, "stable_charges": [0, -1], "further_charges_may_be_stable": true, "transition_levels": [{"charges": "0/-1", "above_valence_band_eV": 0.88, "below_conduction_band_eV": 2.13}]}, "structure": {"cell": {"a": 6.348, "b": 5.623, "c": 5.256}, "sites": [["Zn", "4b", 0.2486, 0.1654, 0], ["Sn", "2a", 0, 0.347, 0.5001], ["Si", "2a", 0, 0.6733, 0.0013], ["N", "2a", 0, 0.3771, 0.8934], ["N", "2a", 0, 0.6765, 0.3331], ["N", "4b", 0.2246, 0.8224, 0.8881]], "relaxed_in": "r²SCAN", "starting_structure": "a calculated one from the Alexandria database"}, "ground_state": {"method": "r²SCAN", "program": "our DFT code", "energy_above_hull_meV_per_atom": 21, "magnetic_order": "none"}, "notes_on_the_results": {"notes": ["As the Fermi level rises through the gap, the defect's charge goes from 0 to −1. (0/−1) lies 0.88 eV above the valence-band top and 2.13 eV below the conduction-band bottom. No positive state was found to be stable in the gap (but no starting structure put a second hole into the first one's distortion).", "Counting from the valence-band top, the study from r²SCAN's energies, in HSE06's gap of 2.6 eV, has (0/−1) at 0.44 eV. That puts (0/−1) 2.11 eV below HSE06's conduction-band bottom. That study's energy at a charge of 0 isn't plain r²SCAN's, whose self-interaction tends to spread a carrier. The trapped hole's energy is taken from its orbital, as calculated in the same structure without that carrier.", "At a charge of −1, it has 4 N at 2.04 to 2.08 Å, where Zn had 4 N at 2.02 to 2.05 Å. At a charge of 0, with one unpaired electron and 65% of the atoms' spin on one N, it has 4 N at 1.98 to 2.38 Å, where Zn had 4 N at 2.02 to 2.05 Å.", "With self-interaction taken out, the study in r²SCAN traps a hole 0.44 eV from the valence-band top, at a charge of 0. Methods can differ by half an eV or more on such a carrier, even on one structure."]}, "run_times": {"this_property": ["Our DFT code, r²SCAN DFPT permittivity and Born charges with their ground state (16 atoms, 96 k-points, further k-points of its own for the field's response): 44 s on 16 vCPUs (AMD EPYC).", "Our DFT code, RPA@r²SCAN dielectric matrix at one q-point with its ground state (16 atoms, 2 k-points, 783 empty bands, 150 eV screening cutoff): 11 s on 16 vCPUs (Intel Xeon).", "Our DFT code, DD-RSH-CAM single point (16 atoms, 54 k-points): 57 s on 16 vCPUs (Intel Xeon).", "Our DFT code, r²SCAN single point (16 atoms, 48 k-points): 18 s on 4 vCPUs (Intel Xeon Platinum 8124M).", "Our DFT code, HSE06 single point (16 atoms, 54 k-points): 41 s on 16 vCPUs (AMD EPYC).", "Our DFT code, r²SCAN single point with band energies (16 atoms, 108 k-points, bands at 4 k-points): 18 s on 4 vCPUs (AMD EPYC).", "Our DFT code, r²SCAN DFPT Γ-point phonons, permittivity and Born charges with their ground state (16 atoms, 96 k-points, further k-points of its own for the field's response): 69 s on 16 vCPUs (AMD EPYC).", "pydefect, finite-size charge corrections, 14 runs: 2 to 3 s each on 4 vCPUs, summing to 30 s.", "Its runs, timed or not, include those on the perfect crystal, and the semilocal search for the defect's structures."]}}